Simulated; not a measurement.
{"formula": "Ca3Ti2O7", "space_group": "Cmcm", "property": "band gap under pressure", "method": {"name": "r²SCAN, from cells of slightly less and more volume with the shape and atoms relaxed, at 0 K", "program": "dft", "known_error": "In our tests of r²SCAN on nine mostly stiff crystals without moments, the gap's dE/d ln V was on average 1.0 eV from the measured one and its dE/dP 7 meV per GPa, though a soft crystal's error per GPa can be many times that."}, "notes": ["The remaining notes are on the crystal's structure and ground state.", "The gap in r²SCAN is typically 20 to 30% too narrow, by our tests."], "caution": "Some of these results are doubtful; see the notes after them.", "values": {"gap_slope_with_pressure_meV_per_GPa": 13.3, "gap_slope_with_log_volume_eV": -2.2, "least_direct_gap_slope_with_log_volume_eV": -1.63, "hydrostatic_bulk_modulus_GPa": 165}, "structure": {"cell": {"a": 19.218, "b": 5.489, "c": 5.41}, "sites": [["Ca", "4c", 0, 0.2415, 0.25], ["Ca", "8g", 0.1864, 0.2354, 0.25], ["Ti", "8g", 0.1002, 0.7469, 0.25], ["O", "4c", 0, 0.6717, 0.25], ["O", "8e", 0.0839, 0, 0], ["O", "8e", 0.3858, 0, 0], ["O", "8g", 0.1986, 0.8175, 0.25]], "relaxed_in": "r²SCAN", "starting_structure": "a calculated one from the Open Quantum Materials Database"}, "ground_state": {"method": "r²SCAN", "program": "dft", "energy_above_hull_meV_per_atom": 20, "band_gap_eV": 2.69, "magnetic_order": "none"}, "notes_on_the_results": {"notes": ["With 2% less and more volume (steps of 0.02 in ln V), and the shape and atoms relaxed, the pressure changes by +3.45 and −3.16 GPa, which is a bulk modulus of 165 GPa. Each 1% of volume changes a by 0.36%, b by 0.26% and c by 0.38%.", "The r²SCAN gap changes by +41 meV when squeezed and by −47 meV when stretched, so dE/d ln V is −2.20 eV and dE/dP is 13.3 meV per GPa.", "The least direct gap changes by +31 meV when squeezed and by −34 meV when stretched, so its dE/d ln V is −1.63 eV and its dE/dP is 9.9 meV per GPa.", "A small strain leads to a lower energy, so the structure may be unstable, and these results are for it with its symmetry kept.", "The remaining notes are on the crystal's structure and ground state.", "Another structure of this formula, one from the Materials Project in space group Cmc2_1, lies 9 meV per atom below the crystal."]}, "run_times": {"this_property": ["r²SCAN relaxation in a fixed cell, 6 runs (24 atoms, 128 k-points): from 15 s (3 steps) to 24 s (6 steps) on 16 vCPUs (AMD EPYC), summing to 2.0 min.", "r²SCAN single point with band energies, 3 runs (24 atoms): from 6 s (36 k-points, bands at 29 k-points) to 9 s (32 k-points, bands at 30 k-points) on 16 vCPUs (AMD EPYC), summing to 23 s.", "Together these used 38 vCPU-minutes."]}}